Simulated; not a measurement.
{"reaction": "GeCl2 → GeCl + Cl", "what": "Loss of Cl from germanium dichloride as a radical, in the gas", "about": "Each species is calculated as one uncharged molecule in vacuum, in its lowest form found, whatever its form in a real solid, liquid or vapour. Molecules are chosen to fill series, and some have never been made.", "series": ["Loss of Cl from MCl2 as a radical, in the gas", "Loss of X from GeX2 as a radical, in the gas", "Loss of Cl from GeClₙ as a radical, in the gas"], "method": {"program": "The DFT code, in Gaussian basis sets, with all electrons and scalar relativity (X2C).", "structures": "Shapes, conformers and spins were searched with the learned potential OrbMol-v2. The lowest few of each spin were then relaxed in PBE0-D3(BJ), which also gave the harmonic vibrations. That used x2c-TZVPPall on C and H, and the energies' basis on other atoms.", "energies": "Single points on those structures, each with a search for lower electronic states, in x2c-TZVPPall (quadruple zeta from K on) with added diffuse functions, and with no counterpoise correction. Open shells are unrestricted, and so is a singlet where that lowers it. Each species has the spin that is lowest in ωB97M-V, which is the main method. ωB97M(2) is a double hybrid.", "CCSD(T)": "On restricted Hartree–Fock orbitals, in x2c-TZVPPall, plus MP2's change on going to x2c-QZVPPall with added diffuse functions. Hf to Hg instead have cc-pwCVTZ-PP and cc-pwCVQZ-PP, with core potentials. The valence is correlated, with any shells just under it, and the rest is frozen. It isn't extrapolated to a complete basis.", "thermal_terms": "An ideal gas at 1 bar, of rigid rotors with PBE0-D3(BJ)'s unscaled harmonic vibrations. The entropy of modes under about 100 cm⁻¹ is damped by Grimme's formula. Only one conformer counts, so entropies and free energies of floppy molecules are rough. All the methods share these terms, and the spin–orbit shift.", "charges_and_bond_orders": "Intrinsic charges and spin populations come from the DFT code's own form of intrinsic atomic orbitals, and bond orders are Wiberg–Mayer indices in similar orbitals.", "spin_orbit_coupling": "Only degenerate radicals' first-order lowering is counted, from their PBE0 orbitals, or for a free atom from the DFT code's built-in PBE atom."}, "check_against_measurements": "On 36 measured main-group bond enthalpies (nearly all to H, halogens or alkyls, and none of them to Ga or In), ωB97M-V is off by a mean of 10 kJ/mol (3.1%), and passes the marks that were set beforehand. Its changes between like molecules are 18% off, and 40 of the 40 clear ones have the right sign. The other methods' mean errors are PBE0-D3(BJ) 4.7% on 39, r²SCAN-D4 5.4% on 39, ωB97M(2) 3.3%, CCSD(T) 3.3% on 38. Cases that the two ωB97M functionals were probably fitted to don't count for those.", "check_of_the_search": "Of 139 random reactions that were searched again, with 2.5 times the effort and other random starts, 0 of 263 species and 2 of 32 saddles came out over 4 kJ/mol lower. The largest fall in a barrier was 41 kJ/mol (13%). The reaction enthalpies moved by a mean of 0.1 kJ/mol (0.04%). That leaves out 1 whose repeat hadn't ended.", "products_less_reactants": {"enthalpy_at_298_K_kJ_per_mol": {"ωB97M-V": 395.5, "PBE0-D3(BJ)": 396.4, "r²SCAN-D4": 401.0, "ωB97M(2)": 395.9, "CCSD(T)": 387.1}, "agreement": "The 5 values agree on its sign. They span 14 kJ/mol, or 4% of ωB97M-V's.", "its_parts_kJ_per_mol": {"ωB97M-V electronic energy": 405.6, "spin–orbit shift": -9.4, "PBE0-D3(BJ) zero-point energy": -3.2, "heating to 298 K": 2.6}, "PBE0-D3(BJ)_entropy_at_298_K_J_per_mol_K": 115, "ωB97M-V_Gibbs_energy_at_1_bar_kJ_per_mol": {"298 K": 361, "500 K": 337, "700 K": 313}, "D3(BJ)_dispersion's_part_of_PBE0's_value_kJ_per_mol": 4.8}, "the_broken_bond_in_PBE0-D3(BJ)": {"ligand": "Cl", "distances_Å": {"Ge–Cl": 2.182}, "bond_order": 1.04, "relaxed_force_constant_N_per_m": 213, "ligand's_intrinsic_charge_e": -0.31, "ligand's_Bader_charge_e": -0.57, "electronic_energy_to_part_the_unrelaxed_fragments_kJ_per_mol": 406, "their_relaxation_afterwards_kJ_per_mol": {"the rest": 0, "the ligand": 0}}, "ceilings_on_the_rate": {"method": "A rough ceiling, as no path was searched: the equilibrium constant, times the rate at which the two products would rejoin if every collision of hard spheres 5 Å across did so, and at most kT/h. A barrier to rejoining, a change of spin or the need to line up makes the real rate lower, perhaps by powers of ten. It's the forward rate alone, in the high-pressure limit, so a small molecule at a reactor's pressure can be far slower, and a surface far faster. The rates aren't checked against measurements, and an error of 10 kJ/mol changes one 8-fold at 300 °C. The methods share their entropies, whose error can be tenfold too, and isn't in the spread.", "200 °C": {"log10_of_the_rate_per_s": {"ωB97M-V": -27.7, "PBE0-D3(BJ)": -27.8, "r²SCAN-D4": -28.3, "ωB97M(2)": -27.8, "CCSD(T)": -26.8}, "spread_across_methods_in_powers_of_ten": 1.5, "in_ωB97M-V": {"set_by": "the products' parting", "ΔH_kJ_per_mol": 397, "log10_of_the_prefactor_of_exp(−ΔH/RT)_per_s": 16.1}}, "300 °C": {"log10_of_the_rate_per_s": {"ωB97M-V": -20.1, "PBE0-D3(BJ)": -20.2, "r²SCAN-D4": -20.6, "ωB97M(2)": -20.2, "CCSD(T)": -19.4}, "spread_across_methods_in_powers_of_ten": 1.3, "in_ωB97M-V": {"set_by": "the products' parting", "ΔH_kJ_per_mol": 397, "log10_of_the_prefactor_of_exp(−ΔH/RT)_per_s": 16.1}}, "400 °C": {"log10_of_the_rate_per_s": {"ωB97M-V": -14.8, "PBE0-D3(BJ)": -14.8, "r²SCAN-D4": -15.2, "ωB97M(2)": -14.8, "CCSD(T)": -14.1}, "spread_across_methods_in_powers_of_ten": 1.1, "in_ωB97M-V": {"set_by": "the products' parting", "ΔH_kJ_per_mol": 398, "log10_of_the_prefactor_of_exp(−ΔH/RT)_per_s": 16.1}}}, "species": [{"species": "GeCl2", "name": "germanium dichloride", "formula": "Cl2Ge", "spin": "singlet", "spins_tried": ["singlet", "triplet"], "starts_relaxed": {"by the learned potential": 14, "by DFT, until clearly higher": 7}, "in_PBE0-D3(BJ)": {"bonds_to_the_centre": [{"ligand": "Cl", "count": 2, "distances_Å": {"Ge–Cl": 2.182}, "bond_order": 1.04, "relaxed_force_constant_N_per_m": 213, "ligand's_intrinsic_charge_e": -0.31}], "angles_degrees": {"Cl–Ge–Cl": [100]}, "centre's_charge_e": {"intrinsic": 0.61, "Bader": 1.14}, "dipole_moment_D": 2.1, "highest_filled_level_eV": -8.22, "orbital_gap_eV": 5.13, "zero_point_energy_kJ_per_mol": 5.6, "entropy_at_298_K_J_per_mol_K": 296, "strongest_harmonic_infrared_bands_[cm⁻¹,km/mol]": [[155, 2], [380, 124], [403, 49]], "atoms_Å": "Ge 0.000 0.000 0.000; Cl 1.237 0.302 -1.771; Cl 1.312 -1.291 1.171"}}, {"species": "GeCl", "name": "germanium monochloride", "formula": "ClGe", "spin": "doublet", "⟨S²⟩_in_ωB97M-V": 0.753, "spins_tried": ["doublet", "quartet"], "starts_relaxed": {"by the learned potential": 18, "by DFT, until clearly higher": 2}, "in_PBE0-D3(BJ)": {"bonds_to_the_centre": [{"ligand": "Cl", "count": 1, "distances_Å": {"Ge–Cl": 2.172}, "bond_order": 1.15, "relaxed_force_constant_N_per_m": 225, "ligand's_intrinsic_charge_e": -0.29}], "centre's_charge_e": {"intrinsic": 0.29, "Bader": 0.58}, "centre's_intrinsic_spin_population": 0.96, "dipole_moment_D": 1.69, "highest_filled_level_eV": -5.18, "orbital_gap_eV": 2.05, "zero_point_energy_kJ_per_mol": 2.4, "entropy_at_298_K_J_per_mol_K": 246, "strongest_harmonic_infrared_bands_[cm⁻¹,km/mol]": [[401, 72]], "atoms_Å": "Ge 0.000 0.000 0.000; Cl 1.700 -0.181 -1.340"}}, {"species": "Cl", "name": "chlorine atom", "formula": "Cl", "smiles": "[Cl]", "spin": "doublet", "⟨S²⟩_in_ωB97M-V": 0.752}], "run_times": ["search over shapes, conformers and spins, with the learned potential OrbMol-v2, 2 runs (2 to 3 atoms): 8 to 15 s each on 4 vCPUs (AMD EPYC).", "PBE0-D3(BJ) relaxations and vibrations, in the DFT code, 3 runs (1 to 3 atoms): 5 to 89 s each on 4 vCPUs (AMD EPYC, Intel Xeon).", "single points in four functionals, with PBE0's charges and bond orders, in the DFT code, 3 runs (1 to 3 atoms): 7 to 17 s each on 4 vCPUs (AMD EPYC, Intel Xeon).", "CCSD(T) in a triple-zeta basis, and MP2 in a quadruple-zeta one, in the DFT code, 3 runs (1 to 3 atoms): 4 to 9 s each on 4 vCPUs (AMD EPYC).", "PBE0-D3(BJ) single points of the two unrelaxed fragments, in the DFT code (2 atoms): 3 s on 4 vCPUs (AMD EPYC)."]}